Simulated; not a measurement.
{"formula": "YbRu3B2", "space_group": "P6/mmm", "property": "plasma frequency and Fermi velocity", "method": {"name": "r²SCAN", "program": "The DFT code and BoltzTraP2 26.3.1", "known_error": "In our tests on 28 metals, its plasma frequencies missed the measured ones by 13% in the median and were mostly too high, most of all in the magnets Fe and FeSn, at 1.7 and 2.6 times the measured."}, "notes": ["BoltzTraP2 interpolated the bands from 1342 irreducible k-points. The sums over the Fermi surface are at 300 K, without spin–orbit coupling. The plasma frequency is Drude's, unscreened. All electrons are taken to have one mean free path λ, which isn't calculated. Correlations that make electrons heavier are left out.", "These are the figures of the magnetic order that is given, and can change much with that order.", "The remaining notes are on the crystal's structure and ground state.", "r²SCAN binds trivalent Yb too weakly, by about 0.6 eV for each Yb atom beyond its usual error, and divalent YbCl₂ by 0.4, in our tests against measurement. It also puts Yb's filled 4f levels too high, which narrows the gap of a compound of divalent Yb or closes it.", "r²SCAN can give a metal moments that are too large, or that the real one lacks, and can choose the wrong order."], "caution": "The crystal's structure or ground state is in some doubt; see the notes after the results.", "values": {"plasma_frequency_eV": 4.11, "rms_fermi_velocity_1e5_m_per_s": 3.02, "resistivity_times_mean_free_path_1e-16_ohm_m2": 10.4, "lowest_plasma_frequency_eV": 3.82, "highest_plasma_frequency_eV": 4.64, "resistivity_times_mean_free_path_along_best_axis_1e-16_ohm_m2": 9.27, "resistivity_times_mean_free_path_along_worst_axis_1e-16_ohm_m2": 11.1, "spin_polarisation_of_current_percent": 22}, "structure": {"cell": {"a": 5.487, "c": 2.98}, "sites": [["Yb", "1a", 0, 0, 0], ["Ru", "3g", 0.5, 0, 0.5], ["B", "2c", "1/3", "2/3", 0]], "relaxed_in": "r²SCAN", "starting_structure": "a measured one from the Crystallography Open Database"}, "ground_state": {"method": "r²SCAN", "program": "dft", "energy_above_hull_meV_per_atom": 0, "magnetic_order": "ferromagnetic", "kind_of_order_is_decided_in_this_method": false}, "notes_on_the_results": {"notes": ["The plasma frequency is 3.82 eV in the ab plane and 4.64 along c, with a root mean square of 4.11.", "The resistivity times λ is 11.1 × 10⁻¹⁶ Ω m² in the ab plane and 9.27 along c, with a harmonic mean of 10.4.", "The mean plasma frequency is 3.21 eV for the majority spin and 2.56 eV for the minority spin, which add in squares. In these sums the two spins have 0.30 and 0.62 states per eV and atom, with root-mean-square velocities of 4.16 and 2.29 × 10⁵ m/s. With one relaxation time, the current's spin polarisation is 22%, in favour of the majority spin.", "The remaining notes are on the crystal's structure and ground state.", "The magnetic order is undecided, since the lowest states are too close to rank with confidence.", "Spin–orbit coupling takes the ground state's density of states at the Fermi level from 0.98 to 1.40 per eV per atom. So large a change may come from a sharp peak, and is then unreliable."]}, "run_times": {"this_property": ["r²SCAN single point with band energies, with its SCF unconverged, 8 runs (6 atoms, 2,000 k-points, spin-polarised): from 55 s (bands at 320 k-points) to 94 s (bands at 528 k-points) on 16 vCPUs (AMD EPYC), summing to 11 min.", "r²SCAN single point with band energies, 8 runs (6 atoms, 2,000 k-points, spin-polarised): from 36 s (bands at 528 k-points) to 62 s (bands at 671 k-points) on 16 vCPUs (AMD EPYC), summing to 7.0 min.", "BoltzTraP2, band interpolation and Boltzmann transport, 4 runs (6 atoms): from 10 s (16 bands, 108 irreducible k-points) to 28 s (16 bands, 1,342 irreducible k-points) on 4 vCPUs (AMD EPYC), summing to 61 s.", "Together these used 4.8 vCPU-hours."]}}